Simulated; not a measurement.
{"formula": "Hf2Zr3Sb3", "space_group": "P6_3/mcm", "property": "relaxed structure and formation energy", "method": {"name": "r²SCAN", "program": "dft", "known_error": "On compounds other than oxides and halides in our tests, it missed measured formation enthalpies by 0.06 eV per atom and volumes by 1.6% on average. Its competing phases and elements may have used any of our builds. Put on one zero, their energies agreed within 0.13 meV per atom in nine of ten, but about one magnetic run in fifty ended in another state."}, "notes": ["A learned potential took the relaxation's first steps, and DFT finished it. No distortion of lower symmetry was looked for, except any that an order of spins or orbitals brings, so the crystal may be unstable against one.", "The values with spin–orbit coupling rest on a further run, with no atom moved and the spins started along c. All the others leave it out.", "The hull is built from a list of measured and predicted phases of these elements, in the same method. Most of those were relaxed by a learned potential and then loosely by DFT, which in a few left the potential's cell as it was.", "In our tests the cohesive energies of 22 transition metals missed by 0.4 eV per atom on average, and a compound carries its elements' errors in proportion.", "The states at the Fermi level are averaged over about 0.1 eV.", "The formation energy is relative to hcp Hf, ω-Zr (lower in r²SCAN than its usual form) and rhombohedral Sb.", "Our list of phases has no other structure of this formula, so none was compared."], "caution": "Some of these results are doubtful; see the notes after them.", "structure": {"cell": {"a": 8.465, "c": 5.731}, "sites": [["Hf", "4d", "1/3", "2/3", 0], ["Zr", "6g", 0.2555, 0, 0.25], ["Sb", "6g", 0.6125, 0, 0.25]], "relaxed_in": "r²SCAN", "before_relaxation": {"source": "a calculated one from the Alexandria database", "space_group": "P6_3/mcm", "cell": {"a": 8.474, "c": 5.765}, "sites": [["Hf", "4d", "1/3", "2/3", 0], ["Zr", "6g", 0.2537, 0, 0.25], ["Sb", "6g", 0.6113, 0, 0.25]]}}, "values": {"formation_energy_eV_per_atom": -0.674, "energy_above_hull_meV_per_atom": 41, "cohesive_energy_eV_per_atom": 5.35, "band_gap_eV": 0.0, "states_at_fermi_level_per_eV_per_atom": 0.68, "unenhanced_sommerfeld_coefficient_mJ_per_K2_per_mol_of_atoms": 1.6, "density_g_per_cm3": 9.3, "volume_Å3_per_atom": 22.23, "magnetic_order": "ferromagnetic", "kind_of_order_is_decided_in_this_method": false, "net_moment_μB_per_formula_unit": 1.29, "formation_energy_with_spin_orbit_eV_per_atom": -0.675, "band_gap_with_spin_orbit_eV": 0.0, "states_at_fermi_level_with_spin_orbit_per_eV_per_atom": 0.68, "dimensions_of_bonding": 3, "is_polar": false, "nearest_neighbours_Å": {"Hf–Hf": 2.87, "Zr–Sb": 2.89}, "neighbours": {"Hf": "2 Hf at 2.87 Å, 6 Sb at 2.99 Å and 6 Zr at 3.51 Å", "Zr": "5 Sb (2 at 2.89, 1 at 3.02 and 2 at 3.08 Å), 4 Hf at 3.51 Å and 6 Zr (4 at 3.59 and 2 at 3.75 Å)", "Sb": "5 Zr (2 at 2.89, 1 at 3.02 and 2 at 3.08 Å), 4 Hf at 2.99 Å and 2 Sb at 3.44 Å"}, "lowest_mixture_of_other_formulas": [{"formula": "Zr10Sb7", "space_group": "P-31m", "share_of_atoms": 0.559, "formation_energy_eV_per_atom": -0.831, "structure_is_from": "our own calculations"}, {"formula": "Hf9Zr3Sb7", "space_group": "P-6", "share_of_atoms": 0.292, "formation_energy_eV_per_atom": -0.631, "structure_is_from": "our own calculations"}, {"formula": "Hf3Sb", "space_group": "I-4", "share_of_atoms": 0.149, "formation_energy_eV_per_atom": -0.439, "structure_is_from": "the Materials Project"}], "energy_above_that_mixture_meV_per_atom": 41}, "notes_on_the_results": {"notes": ["The relaxed crystal is itself among the listed phases, one from Alexandria.", "The magnetic order is undecided, since the lowest states are too close to rank with confidence. DFT often gives a metal weak moments that the real one lacks, so this one's may not be real."]}, "run_times": {"relaxation_and_ground_state": ["The learned potential PET-MAD, first guess at the structure, which DFT may not use (16 atoms): 10 s on 4 vCPUs (Intel Xeon).", "r²SCAN single point, 2 runs (16 atoms): 12 s (175 k-points, light settings) and 17 s (36 k-points, spin-polarised) on 4 vCPUs (AMD EPYC).", "r²SCAN single point, 15 runs (spin-polarised): from 11 s (16 atoms, 175 k-points, light settings) to 66 s (32 atoms, 162 k-points) on 16 vCPUs, summing to 8.0 min.", "r²SCAN relaxation (16 atoms, 175 k-points, spin-polarised, 5 steps): 22 s on 16 vCPUs (AMD EPYC).", "r²SCAN single point with band energies (16 atoms, 324 k-points, bands at 78 k-points, spin-polarised): 49 s on 16 vCPUs (Intel Xeon).", "r²SCAN single point with density of states (16 atoms, 80 k-points, 640-point k-mesh for the density of states, spin-polarised): 22 s on 16 vCPUs (AMD EPYC).", "r²SCAN+SOC single point with density of states (16 atoms, 80 k-points, 640-point k-mesh for the density of states): 85 s on 16 vCPUs (AMD EPYC).", "Together these used 3.0 vCPU-hours."]}}